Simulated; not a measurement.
{"formula": "Y5ZnS4", "space_group": "I4/m", "property": "optical response and colour of a metal", "method": {"name": "r²SCAN", "program": "dft", "known_error": "In our tests on 21 metals, its reflectance near 633 nm missed the measured one by 4 percentage points in the median, but by 19 to 28 in copper, TiN and AuAl₂, and in an earlier test by 38 in VN."}, "notes": ["The spectrum is that of independent particles, without local fields or spin–orbit coupling. The free electrons' damping isn't calculated, but taken as 0.1 eV. The transitions between bands are smeared by 0.1 eV, and their lifetimes, which would smooth peaks and dips, are left out.", "A reflectance is a flat surface's at normal incidence, and the colour is that of its mirror reflection in daylight. They and ε are means over polarisations. The film is free-standing and has that mean ε, and the sunlight is AM1.5G. The sphere is far smaller than the wavelength, and a value for a range is a mean over photon energy.", "The lowest plasmon is taken as the first energy at which ε₁ rises through zero with an ε₂ under 2, or under 5 if that zero is sharp. The strongest peak of energy loss can lie far higher. Over 8 eV ε₁ often grazes zero, so the plasmon can be many eV wide, and another zero could have counted. Its energy hasn't been tested against measurement."], "structure": {"cell": {"a": 8.851, "c": 5.597}, "sites": [["Y", "2a", 0, 0, 0], ["Y", "8h", 0.1995, 0.3992, 0], ["Zn", "2b", 0, 0, 0.5], ["S", "8h", 0.0988, 0.6964, 0]], "relaxed_in": "r²SCAN", "starting_structure": "a calculated one from the Alexandria database"}, "values": {"unscreened_plasma_energy_of_free_electrons_eV": 2.71, "polarisation_of_plasmon_and_onset": "none, as they are those of the mean ε", "lowest_plasmon_eV": 15.3, "interband_onset_eV": null, "reflectance_percent": {"450 nm": 35, "550 nm": 45, "633 nm": 53, "650 nm": 54}, "permittivity_at_633_nm": {"ε1": -4.1, "ε2": 10}, "interband_ε2": {"0.5 eV": 31, "0.75 eV": 31, "1 eV": 27, "1.25 eV": 23, "1.5 eV": 20, "2 eV": 9.8, "3 eV": 5.7, "5 eV": 4.4}, "plasmonic_quality_−ε1/ε2_at_633_nm": 0.39, "colour_CIELAB": {"L*": 73, "a*": 2, "b*": 12, "C*": 12}, "sunlight_absorbed_by_an_opaque_piece_percent": 49, "daylight_through_a_10_nm_film_percent": 46, "width_of_hyperbolic_range_eV": 0.0, "absorption_of_a_small_sphere_in_water_um2_per_um3": {"400 to 700 nm": 31, "700 to 1350 nm": 7.0}, "mean_interband_ε2_from_800_to_2500_nm": 26}, "ground_state": {"method": "r²SCAN", "program": "dft", "energy_above_hull_meV_per_atom": 0, "magnetic_order": "none"}, "notes_on_the_results": {"notes": ["The free electrons' plasma energy is 2.71 eV (2.7 across c and 2.8 along c). The mean ε₁ first rises through zero at 0.56 eV, but with an ε₂ of 35 that is too damped to count as a plasmon. The lowest zero that is sharp, or has little loss, is the plasmon at 15.30 eV.", "The mean ε₂ of the transitions between bands is already over 1 at 0.3 eV, the lowest energy that is looked at, so no onset is given. A clear window, in which it stays under 1 just above the plasmon, is looked for only where the plasmon lies under 5 eV.", "At 633 nm, depending on the polarisation, it reflects 54% across c and 49% along c, a contrast of 5 points.", "Between 0.5 and 5 eV, a small sphere of it in water absorbs with its most prominent peak at 3.27 eV, where its cross-section for each volume is 48 μm² per μm³ and ε is −0.10 + 4.3i. The sphere's plasmon needs ε₁ near −3.5 and a small ε₂.", "From 3.05 eV to 3.28 eV, ε₁ is negative for one polarisation and positive for another, and that is the widest of several such stretches. But to count as hyperbolic it has to be larger in size than ε₂ in both, and no such range is 0.05 eV wide. Within that stretch it comes nearest at 3.06 eV, where ε is 0.08 + 5.3i across c and −0.13 + 6.1i along c."]}, "run_times": {"this_property": ["r²SCAN single point with independent-particle optics (10 atoms, 320 k-points, 80-point k-mesh for the optics, 135 bands, k·p interpolation between the k-points): 55 s on 4 vCPUs (AMD EPYC)."]}}